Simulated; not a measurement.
{"formula": "Bi3SbSe3", "space_group": "P2_1/m", "property": "surface energy and band edges", "of": {"face": "(1 0 0)", "termination": "half a plane of Se, with Bi at 1.89 Å, half a plane of Se at 2.14 Å and Bi at 4.16 Å beneath it as cut"}, "method": {"name": "r²SCAN+rVV10 on a slab", "program": "dft"}, "notes": ["The cut isn't flat, but goes round some atoms.", "The cut breaks 7.8 Bi–Se (3.15 Å) bonds per nm², besides 3.9 Bi–Se (3.29 Å) contacts, for the two new faces together.", "The slab is bare and stoichiometric. A learned potential (PET-OMat) chose its cut and starting positions, from which r²SCAN+rVV10 relaxed it.", "The values leave out spin–orbit coupling.", "The remaining notes are on the crystal's structure and ground state.", "Without spin–orbit coupling, the gap in r²SCAN+rVV10 of a compound of Pb, Bi or Po can be far wider than the real one, as it is in PbTe and Bi₂Te₃.", "With spin–orbit coupling a gap in r²SCAN+rVV10 is usually too narrow, so it needn't be nearer the real one than the gap without."], "caution": "Some of these results are doubtful; see the notes after them.", "values": {"surface_energy_J_per_m2": null, "ionisation_energy_eV": null, "electron_affinity_eV": null}, "structure": {"cell": {"a": 8.706, "b": 4.248, "c": 12.115, "beta": 91.63}, "sites": [["Bi", "2e", 0.0985, 0.25, 0.1468], ["Bi", "2e", 0.617, 0.25, 0.1476], ["Bi", "2e", 0.641, 0.25, 0.6222], ["Sb", "2e", 0.6247, 0.25, 0.881], ["Se", "2e", 0.1191, 0.25, 0.876], ["Se", "2e", 0.1266, 0.25, 0.3716], ["Se", "2e", 0.6016, 0.25, 0.3794]], "relaxed_in": "r²SCAN+rVV10", "starting_structure": "a calculated one from the Alexandria database", "slab": {"atoms": 28, "thickness_A": 17.4, "surface_cell": {"a": 4.25, "b": 12.12, "gamma": 90.0}}}, "ground_state": {"method": "r²SCAN+rVV10", "program": "dft", "energy_above_hull_meV_per_atom": 80, "magnetic_order": "none"}, "notes_on_the_results": {"notes": ["More than 3.5 Å below the face, neighbouring atoms move 0.5 Å against each other as the slab relaxes, so it may no longer be a piece of this crystal. So its figures are unreliable, and none is given as a value."], "on_the_method": {"known_error": "None applies, since it gives no value."}}, "run_times": {"this_property": ["The learned potential PET-OMat, first guess at the structure, which DFT may not use (14 atoms): 11 s on 4 vCPUs (Intel Xeon).", "The learned potential PET-OMat, screening and relaxations of candidate slabs, 3 runs (at most 128 atoms): from 59 s (1 face) to 5.0 min (14 faces) on 16 vCPUs, summing to 7.0 min.", "r²SCAN+rVV10 relaxation in a fixed cell, 2 runs (cell with vacuum): 22 s (14 atoms, 18 k-points, 7 steps) and 3.2 min (28 atoms, 12 k-points, 8 steps) on 4 vCPUs.", "r²SCAN+rVV10 relaxation in a fixed cell, 5 runs (cell with vacuum): from 28 s (14 atoms, 18 k-points, 13 steps) to 1.9 min (28 atoms, 12 k-points, 12 steps) on 16 vCPUs (Intel Xeon), summing to 6.3 min.", "r²SCAN+rVV10 single point, 6 runs: from 11 s (14 atoms, 8 k-points, cell with vacuum) to 68 s (28 atoms, 14 k-points, cell with vacuum) on 4 vCPUs (Intel Xeon), summing to 3.2 min.", "r²SCAN+rVV10 single point, 7 runs: from 15 s (14 atoms, 28 k-points, cell with vacuum) to 57 s (42 atoms, 14 k-points, cell with vacuum) on 16 vCPUs (Intel Xeon), summing to 3.6 min.", "r²SCAN+rVV10 single point with band energies, 3 runs (cell with vacuum): from 42 s (28 atoms, 28 k-points, bands at 26 k-points) to 81 s (42 atoms, 14 k-points, bands at 21 k-points) on 16 vCPUs (Intel Xeon), summing to 2.9 min.", "r²SCAN+rVV10 single point with band energies, 2 runs (14 atoms, 48 k-points, bands at 1 k-point): 22 to 23 s each on 4 vCPUs (Intel Xeon).", "HSE06 single point with band energies (14 atoms, 48 k-points, bands at 7 k-points): 56 s on 32 vCPUs (Intel Xeon).", "HSE06 single point, 3 runs (8 k-points, cell with vacuum): from 31 s (14 atoms) to 2.7 min (28 atoms) on 16 vCPUs, summing to 4.2 min.", "Together these used 7.4 vCPU-hours.", "These runs were for 4 cuts of its faces together."]}}